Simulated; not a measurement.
{"formula": "Zr3Ir2PdZnAl2", "space_group": "Amm2", "property": "Mössbauer parameters", "of": {"nucleus": "193Ir"}, "method": {"name": "r²SCAN", "program": "dft", "known_error": "These runs use's own PAW data, which differ from the ground state's."}, "notes": ["Spin–orbit coupling is left out, which can move the gradients at and beside Ir. In our tests it moved some heavy elements' by next to nothing, and Bi's in Bi₂Se₃ by over half."], "structure": {"cell": {"a": 3.444, "b": 12.423, "c": 7.266}, "sites": [["Zr", "2a", 0, 0, 0], ["Zr", "4d", 0, 0.2013, 0.3797], ["Ir", "4e", 0.5, 0.1701, 0.0813], ["Pd", "2a", 0, 0, 0.5891], ["Zn", "2b", 0.5, 0, 0.3193], ["Al", "4e", 0.5, 0.1291, 0.7182]], "relaxed_in": "r²SCAN", "starting_structure": "a calculated one from the Open Quantum Materials Database"}, "values": {"sites": {"Ir": {"isomer_shift_mm_per_s": 1.89, "quadrupole_splitting_mm_per_s": 6.51, "Vzz_1e21_V_per_m2": 42.1, "asymmetry": 0.14, "Vzz_axis": "along a"}}}, "ground_state": {"method": "r²SCAN", "program": "dft", "energy_above_hull_meV_per_atom": 7, "magnetic_order": "none"}, "notes_on_the_results": {"notes": ["The parameters are for atoms at rest. Velocities are for the γ ray of 73 keV. The splitting has the sign of eQVzz, for the ground level's tabulated quadrupole moment Q of +751 mb (Stone, IAEA, INDC(NDS)-0833, 2021).", "By Löwdin's projections in the DFT code, Ir's d orbitals hold 8.06 electrons, and dxy + dx²−y² − (dxz + dyz)/2 − dz² is +0.02, with z along the axis of Vzz. These counts move charge from anions to cations, so they compare only between sites with like neighbours, and to about 0.03 electron. A positive imbalance makes Vzz more positive, but uneven p orbitals, which aren't counted, often outweigh it.", "The isomer shift is against Ir metal, from the density at the nucleus by a straight line that is fitted to the measured shifts of 7 sites. So few sites make the known error itself unsure, and five of them are complex ions, which we calculated in salts of our own choice."]}, "run_times": {"this_property": ["r²SCAN single point with electric field gradients (9 atoms, 2,880 k-points): 4.1 min on 4 vCPUs (Intel Xeon).", "r²SCAN single point with electric field gradients on a coarser k-mesh as a check (9 atoms, 1,248 k-points): 55 s on 4 vCPUs (Intel Xeon).", "r²SCAN single point (9 atoms, 576 k-points): 49 s on 4 vCPUs (AMD EPYC).", "Together these used 23 vCPU-minutes."]}}